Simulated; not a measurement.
{"formula": "CsEuI3", "space_group": "P4/mbm", "property": "band gap", "method": {"name": "HSE06, without phonons or spin–orbit coupling, but for the values that name the coupling", "program": "our DFT code", "known_error": "In our tests on three rock-salt chalcogenides of divalent europium, HSE06's gap was 1 to 1.5 eV narrower than the measured one, and we have no test on its other compounds."}, "notes": ["Whether the gap is direct is judged in the zone of the magnetic cell, which is twice as large as the crystal's primitive cell and folds its bands.", "With divalent europium this gap depends on the code: VASP's is usually about 0.3 eV narrower than our DFT code's.", "That is with the moments along c, and is only an estimate, since a magnet's band edges may be other states in the two methods.", "The remaining notes are on the crystal's structure and ground state.", "r²SCAN can make the volume of a compound of divalent Eu 5% too small.", "r²SCAN puts europium's filled 4f states too high, so the real gap may be much wider than r²SCAN's.", "r²SCAN+rVV10 can choose the wrong magnetic order, or give one to a crystal that really has none."], "caution": "The crystal's structure or ground state is in some doubt; see the notes after the results.", "structure": {"cell": {"a": 8.648, "c": 6.436}, "sites": [["Cs", "2c", 0, 0.5, 0.5], ["Eu", "2a", 0, 0, 0], ["I", "2b", 0, 0, 0.5], ["I", "4g", 0.1791, 0.6791, 0]], "relaxed_in": "r²SCAN+rVV10", "starting_structure": "a calculated one, made by putting other elements into a structure from the Materials Project or the Crystallography Open Database and relaxing it with the learned potential PET-OMat"}, "values": {"band_gap_eV": 3.5, "gap_type": "direct", "least_direct_gap_eV": 3.5, "band_gap_with_spin_orbit_eV": 3.16}, "ground_state": {"method": "r²SCAN+rVV10", "program": "our DFT code", "energy_above_hull_meV_per_atom": 23, "band_gap_eV": 1.45, "band_gap_with_spin_orbit_eV": 1.11, "magnetic_order": "antiferromagnetic", "kind_of_order_is_decided_in_this_method": false}, "notes_on_the_results": {"notes": ["The gap with spin–orbit coupling is HSE06's, less the 0.34 eV that the coupling takes from the gap in r²SCAN+rVV10 on this structure.", "The remaining notes are on the crystal's structure and ground state.", "The crystal lies 23 meV per atom above another structure of this formula, one built by analogy with a form of CsSrI₃, in space group Cmcm.", "The magnetic order is undecided, since the lowest states are too close to rank with confidence.", "The gap depends on the order: in r²SCAN+rVV10 and on the same k-points, another state, with a net moment of 7.0 μB per formula unit, has a gap that is 0.20 eV narrower.", "The ground state's band edges weren't searched for again with spin–orbit coupling, so its gap with that may be too wide."]}, "run_times": {"this_property": ["Our DFT code, HSE06 single point with band energies (20 atoms, 8 k-points, bands at 4 k-points, spin-polarised): 53 s on 32 vCPUs (Intel Xeon)."]}}